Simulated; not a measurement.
{"formula": "CsYCdTe3", "space_group": "Cmcm", "property": "effective masses", "method": {"name": "r²SCAN+rVV10 without spin–orbit coupling or phonons, as the bare bands' conductivity masses, averaged over each edge's carriers at 300 K", "program": "The DFT code and BoltzTraP2 26.3.1", "known_error": "In our tests against HSE06 with spin–orbit coupling, r²SCAN's mean masses were 8% off for the electrons of 12 semiconductors and 13% off for the holes of nine, which were mostly too light."}, "notes": ["A carrier's mass is the harmonic mean over directions.", "The distance to the next band is the least at one k-point, among the states within 0.1 eV of the edge.", "Spin–orbit coupling on its heavy atoms can change the masses markedly.", "Coordinates of k are in the reciprocal axes of the conventional cell.", "The remaining notes are on the crystal's structure and ground state.", "The gap in r²SCAN+rVV10 is typically 20 to 30% too narrow, by our tests.", "With spin–orbit coupling a gap in r²SCAN+rVV10 is usually too narrow, so it needn't be nearer the real one than the gap without."], "structure": {"cell": {"a": 4.499, "b": 16.714, "c": 11.791}, "sites": [["Cs", "4c", 0, 0.2514, 0.25], ["Y", "4a", 0, 0, 0], ["Cd", "4c", 0, 0.5411, 0.25], ["Te", "4c", 0, 0.9358, 0.25], ["Te", "8f", 0, 0.3751, 0.5455]], "relaxed_in": "r²SCAN+rVV10", "starting_structure": "a calculated one, made by putting other elements into a structure from the Materials Project or the Crystallography Open Database and relaxing it with the learned potential PET-OMat"}, "values": {"electron_mass_mₑ": 0.6, "electron_masses_by_direction_mₑ": {"along a": 0.25, "along c": 1.4, "along b": 2.7}, "electron_density_of_states_mass_mₑ": 0.89, "effective_density_of_conduction_states_at_300_K_per_cm3": 2.1e+19, "conduction_bottom_at": "zone-boundary point k = (0, 1, 0)", "distance_to_the_next_conduction_band_eV": 0.14, "hole_mass_mₑ": 0.5, "hole_masses_by_direction_mₑ": {"along a": 0.22, "along c": 1.1, "along b": 2.3}, "hole_density_of_states_mass_mₑ": 0.74, "effective_density_of_valence_states_at_300_K_per_cm3": 1.6e+19, "valence_top_at": "Γ", "distance_to_the_next_valence_band_eV": 0.05}, "ground_state": {"method": "r²SCAN+rVV10", "program": "dft", "energy_above_hull_meV_per_atom": 0, "magnetic_order": "none"}, "run_times": {"this_property": ["r²SCAN+rVV10 single point with band energies, 6 runs (12 atoms, 24 k-points): from 5 s (bands at 28 k-points) to 52 s (bands at 320 k-points) on 16 vCPUs, summing to 2.1 min.", "BoltzTraP2, band interpolation and Boltzmann transport (12 atoms, 6 bands, 594 irreducible k-points): 13 s on 4 vCPUs (AMD EPYC).", "Together these used 34 vCPU-minutes."]}}